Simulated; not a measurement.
{"series": "Capture at the (0/-1) level of Na on a cation's site, in several hosts", "what_changes": "the host", "about": "These values are gathered from the members' own records, and the series may have further members that aren't given here. A pair of members is compared in the methods that have both. The methods disagree on it if two put it in opposite orders, each by more than any stated margin, and it's otherwise too close to tell if one is within that margin. Signs are counted likewise. A percentage is null where the mean size is within the margin. Agreement between methods doesn't show that they're right.", "quantities": [{"quantity": "the level above the valence band, in eV", "methods_and_checks": ["DFT, in supercells of 120 to 224 sites, with the screened hybrid HSE06, r²SCAN with 1/ε∞ of exact exchange (DD-r²SCAN), the middle-range hybrid HISS and plain r²SCAN. Each has its own band edges and its own curves, along the line between the two charges' minima. A small v is a vacancy. HSE06's levels passed their lab check, missing 55 measured ones, mostly in Si, Ge and GaN, by 0.13 eV on average (10% of the gap), while HISS's and r²SCAN's failed it. HSE06's differences within a host missed by 0.14 eV, nearly their own mean size, its only three in oxides were about 0.4 eV too shallow, and no gate oxide or silicon nitride was checked."], "members": [{"member": "Na_Ga in zinc-blende GaAs", "note": "Its own record has further notes.", "DD-r²SCAN": 0.22, "HISS": 0.32}, {"member": "Na_In in zinc-blende InP", "note": "Its own record has further notes. It's outside the gap in r²SCAN.", "DD-r²SCAN": 0.16, "HISS": 0.31}, {"member": "Na_Ga in wurtzite GaN", "note": "Its own record has further notes.", "HSE06": 0.86, "DD-r²SCAN": 1.14, "HISS": 1.25, "r²SCAN": 0.47}, {"member": "Na_Ga in β-Ga₂O₃", "note": "It lies on site 2 of Ga's 2 kinds (6 O at a mean 2.00 Å in the crystal). Its own record has further notes.", "HSE06": 1.36, "DD-r²SCAN": 1.7, "HISS": 1.84}, {"member": "Na_Al in wurtzite AlN", "note": "Its own record has further notes.", "HSE06": 1.38, "DD-r²SCAN": 1.92, "HISS": 1.85, "r²SCAN": 0.95}, {"member": "Na_Mg in rock-salt MgO", "HSE06": 0.28, "DD-r²SCAN": 1.33, "HISS": 0.74}, {"member": "Na_Al in α-Al₂O₃", "note": "Its own record has further notes.", "DD-r²SCAN": 2.16, "HISS": 1.62, "r²SCAN": 0.57}, {"member": "Na_Ca in fluorite CaF₂", "HSE06": 1.21, "DD-r²SCAN": 3.23, "HISS": 1.73, "r²SCAN": 0.26}]}, {"quantity": "the mean of the two charges' relaxation energies, in eV", "methods_and_checks": ["DFT, in supercells of 120 to 224 sites, with the screened hybrid HSE06, r²SCAN with 1/ε∞ of exact exchange (DD-r²SCAN), the middle-range hybrid HISS and plain r²SCAN. Each has its own band edges and its own curves, along the line between the two charges' minima. A small v is a vacancy. These missed their lab check: 20 in HSE06, mostly in GaN, were too large by 0.17 eV on average (53% of their mean), as an offset and not a factor, though changes within a host were good to 28%."], "members": [{"member": "Na_Ga in zinc-blende GaAs", "note": "Its own record has further notes. HSE06's, HISS's and r²SCAN's rest on an extended curve. In HSE06, HISS and r²SCAN Na_Ga(-1) changes its electronic state on the way to the conduction band, probably as its remaining hole hops to the carrier's atom."}, {"member": "Na_In in zinc-blende InP", "note": "Its own record has further notes. HSE06's, DD-r²SCAN's and r²SCAN's rest on an extended curve. In HISS the relaxation energy of Na_In(0) is from a calculated point that the curves leave out, where the carrier has partly spread.", "HISS": 1.22}, {"member": "Na_Ga in wurtzite GaN", "note": "Its own record has further notes.", "HSE06": 0.51, "DD-r²SCAN": 0.58, "HISS": 0.71}, {"member": "Na_Ga in β-Ga₂O₃", "note": "It lies on site 2 of Ga's 2 kinds (6 O at a mean 2.00 Å in the crystal). Its own record has further notes. HSE06's, DD-r²SCAN's, HISS's and r²SCAN's rest on an extended curve.", "HSE06": 3.32, "DD-r²SCAN": 3.75, "HISS": 4.17}, {"member": "Na_Al in wurtzite AlN", "note": "Its own record has further notes.", "HSE06": 0.64, "DD-r²SCAN": 0.8, "HISS": 0.89, "r²SCAN": 0.41}, {"member": "Na_Mg in rock-salt MgO", "note": "HSE06's, DD-r²SCAN's and HISS's rest on an extended curve.", "DD-r²SCAN": 1.39, "HISS": 1.34}, {"member": "Na_Al in α-Al₂O₃", "note": "Its own record has further notes. r²SCAN's rests on an extended curve.", "HSE06": 1.21, "HISS": 1.57}, {"member": "Na_Ca in fluorite CaF₂", "note": "HSE06's and HISS's rest on an extended curve.", "DD-r²SCAN": 3.2, "HISS": 2.97}]}, {"quantity": "the classical barrier to capturing an electron, in eV, where the level is in the gap and the curves give one under 2.5", "methods_and_checks": ["DFT, in supercells of 120 to 224 sites, with the screened hybrid HSE06, r²SCAN with 1/ε∞ of exact exchange (DD-r²SCAN), the middle-range hybrid HISS and plain r²SCAN. Each has its own band edges and its own curves, along the line between the two charges' minima. A small v is a vacancy. These missed their lab check: half of 16 in HSE06 were 0.12 to 2.3 eV where the measured activation energy is under 0.09, so a high one doesn't show that the real capture is slow."], "members": [{"member": "Na_Ga in zinc-blende GaAs", "note": "Its own record has further notes. HSE06's is over 1.8. In HSE06 Na_Ga(-1) changes its electronic state on the way to the conduction band, probably as its remaining hole hops to the carrier's atom."}, {"member": "Na_In in zinc-blende InP", "note": "Its own record has further notes. DD-r²SCAN's rests on an extended curve."}, {"member": "Na_Ga in wurtzite GaN", "note": "Its own record has further notes. HSE06's is 1.4 to over 2.5, by where the extension begins. DD-r²SCAN's and HISS's rest on an extended curve. In HSE06 the range of the electron's barrier includes an extension from a point at which two orbitals seem to mix, which tends to be too high."}, {"member": "Na_Ga in β-Ga₂O₃", "note": "It lies on site 2 of Ga's 2 kinds (6 O at a mean 2.00 Å in the crystal). Its own record has further notes. HSE06's and DD-r²SCAN's rest on an extended curve.", "DD-r²SCAN": 0.09}, {"member": "Na_Al in wurtzite AlN", "note": "Its own record has further notes. HSE06's is over 2.5."}, {"member": "Na_Mg in rock-salt MgO", "note": "HSE06's is over 2.5."}, {"member": "Na_Al in α-Al₂O₃", "note": "Its own record has further notes. HSE06's is over 2.5."}, {"member": "Na_Ca in fluorite CaF₂"}]}, {"quantity": "the classical barrier to capturing a hole, in eV, where the level is in the gap and the curves give one under 2.5", "methods_and_checks": ["DFT, in supercells of 120 to 224 sites, with the screened hybrid HSE06, r²SCAN with 1/ε∞ of exact exchange (DD-r²SCAN), the middle-range hybrid HISS and plain r²SCAN. Each has its own band edges and its own curves, along the line between the two charges' minima. A small v is a vacancy. These missed their lab check: half of 16 in HSE06 were 0.12 to 2.3 eV where the measured activation energy is under 0.09, so a high one doesn't show that the real capture is slow."], "members": [{"member": "Na_Ga in zinc-blende GaAs", "note": "Its own record has further notes. HSE06's, HISS's and r²SCAN's rest on an extended curve.", "HSE06": 0.0, "HISS": 0.0, "r²SCAN": 0.02}, {"member": "Na_In in zinc-blende InP", "note": "Its own record has further notes. HSE06's and DD-r²SCAN's rest on an extended curve."}, {"member": "Na_Ga in wurtzite GaN", "note": "Its own record has further notes. HSE06's, DD-r²SCAN's, HISS's and r²SCAN's rest on an extended curve.", "r²SCAN": 0.06}, {"member": "Na_Ga in β-Ga₂O₃", "note": "It lies on site 2 of Ga's 2 kinds (6 O at a mean 2.00 Å in the crystal). Its own record has further notes. r²SCAN's rests on an extended curve.", "r²SCAN": 0.06}, {"member": "Na_Al in wurtzite AlN", "note": "Its own record has further notes. HSE06's is 0.2 to 0.5, by where the extension begins. DD-r²SCAN's, HISS's and r²SCAN's rest on an extended curve. In HSE06 the range of the hole's barrier includes an extension from a point at which two orbitals seem to mix, which tends to be too high."}, {"member": "Na_Mg in rock-salt MgO", "note": "HSE06's, DD-r²SCAN's and HISS's rest on an extended curve.", "DD-r²SCAN": 0.0, "HISS": 0.06}, {"member": "Na_Al in α-Al₂O₃", "note": "Its own record has further notes. HSE06's, DD-r²SCAN's, HISS's and r²SCAN's rest on an extended curve.", "HSE06": 0.0, "HISS": 0.0, "r²SCAN": 0.0}, {"member": "Na_Ca in fluorite CaF₂", "note": "HSE06's is 0.2 to 0.3, by where the extension begins. DD-r²SCAN's and HISS's rest on an extended curve.", "DD-r²SCAN": 0.04, "HISS": 0.05}]}]}